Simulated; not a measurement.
{"formula": "Ba2MgB6O12", "space_group": "R-3", "property": "band gap", "method": {"name": "HSE06, without phonons or spin–orbit coupling, but for the values that name the coupling", "program": "dft"}, "notes": ["HSE06's band edges were sought on its k-mesh, at points where the ground state's bands lie at or near their edges, and where its own levels pointed to a narrower gap. So a place that symmetry doesn't fix is usually taken from those bands, and is only rough.", "Coordinates of k are in the reciprocal axes of the conventional cell."], "structure": {"cell": {"a": 7.079, "c": 16.611}, "sites": [["Ba", "6c", 0, 0, 0.2114], ["Mg", "3a", 0, 0, 0], ["B", "18f", 0.0564, 0.2245, 0.5884], ["O", "18f", 0.005, 0.7674, 0.0794], ["O", "18f", 0.0534, 0.2153, 0.4115]], "relaxed_in": "r²SCAN", "starting_structure": "a measured one from the Crystallography Open Database"}, "values": {"band_gap_eV": 7.19, "gap_type": "indirect", "valence_top_at": "near k = (0.67, −0.37, 0.55)", "conduction_bottom_at": "Γ", "least_direct_gap_eV": 7.56, "least_direct_gap_at": "Γ", "band_gap_with_spin_orbit_eV": 7.19}, "measured": ["The measured optical gap is 6.97 eV, the short-wavelength limit of transparency, 178 nm, at an unstated temperature, by optical transmission, on a single crystal, taken here to be of the form with space group R-3 (Li and Ma, CrystEngComm, 2012).", "A measured optical gap includes the effect of vibrations, which usually narrow it, by as much as 1 eV in the widest gaps. The exciton's binding lowers it too, and only some calculations include that. It can lie above a calculated one where the gap is indirect or forbidden, or where it is read from a Tauc plot, which depends on the kind of transition that is assumed."], "ground_state": {"method": "r²SCAN", "program": "dft", "energy_above_hull_meV_per_atom": 0, "band_gap_eV": 6.1, "magnetic_order": "none"}, "notes_on_the_results": {"notes": ["Spin–orbit coupling doesn't change the gap in r²SCAN on this structure, and so is taken not to change HSE06's."], "on_the_method": {"known_error": "In our tests on 19 crystals other than halides to which it gave over 6 eV, HSE06 missed the measured gap, mostly an edge of absorption, by 0.65 eV on average, and was usually too narrow."}}, "run_times": {"this_property": ["HSE06 single point with band energies (21 atoms, 3×3×3 k-mesh, bands at 2 k-points): 46 s on 16 vCPUs (Intel Xeon).", "r²SCAN+SOC single point with band energies (21 atoms, 50 k-points, with a search for the band edges): 2.0 min on 16 vCPUs (AMD EPYC).", "Together these used 44 vCPU-minutes.", "Of these, the runs added for a study of the band edges with spin–orbit coupling used 31 vCPU-minutes."]}}